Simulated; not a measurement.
{"formula": "Cs6AuBr3F2", "space_group": "C2/m", "property": "relaxed structure and formation energy", "method": {"name": "r²SCAN+rVV10", "program": "our DFT code"}, "notes": ["A learned potential took the relaxation's first steps, and DFT finished it. No distortion of lower symmetry was looked for, except any that an order of spins or orbitals brings, so the crystal may be unstable against one.", "The values with spin–orbit coupling rest on a further run, with no atom moved. All the others leave it out. In our tests on six compounds, our DFT code and VASP differed by 0.01 eV per atom on average in the coupling's effect on the formation energy.", "The hull is built from a list of measured and predicted phases of these elements, in the same method. Most of those were relaxed by a learned potential and then loosely by DFT, which in a few left the potential's cell as it was.", "In our tests the cohesive energies of 22 transition metals missed by 0.4 eV per atom on average, and a compound carries its elements' errors in proportion.", "A label such as Cs1 counts that element's sites, in the structure's order.", "The formation energy is relative to bcc Cs, fcc Au, solid Br₂ and F₂ molecules.", "Our list of phases has no other structure of this formula, so none was compared.", "In our tests on compounds of Rh, Ir, Pd, Pt or Au with oxygen or a halogen, the gap in r²SCAN+rVV10 was typically 30 to 50% narrower than HSE06's, which may itself be too wide."], "values": {"formation_energy_eV_per_atom": -1.967, "energy_above_hull_meV_per_atom": 89, "cohesive_energy_eV_per_atom": 3.19, "band_gap_eV": 3.52, "gap_is_direct": false, "least_direct_gap_eV": 3.66, "density_g_per_cm3": 4.58, "volume_Å3_per_atom": 38.47, "magnetic_order": "none", "formation_energy_with_spin_orbit_eV_per_atom": -1.956, "band_gap_with_spin_orbit_eV": 3.46, "least_direct_gap_with_spin_orbit_eV": 3.57, "dimensions_of_bonding": 3, "is_polar": false, "nearest_neighbours_Å": {"Cs–F": 2.96, "Cs–Au": 3.41, "Cs–Br": 3.43}, "neighbours": {"Cs1": "2 F at 3.19 Å, 1 Au at 3.47 Å and 3 Br (1 at 3.50 and 2 at 3.62 Å)", "Cs2": "3 F (1 at 2.96 and 2 at 3.15 Å) and 3 Br (1 at 3.59 and 2 at 3.64 Å) [CsF₃Br₃ octahedron, angles 80 to 98°]", "Cs3": "1 F at 3.04 Å, 2 Au at 3.41 Å and 3 Br (2 at 3.43 and 1 at 3.66 Å) [CsFBr₃, with angles of 82, 88, 97 and 179°]", "Au": "6 Cs (4 at 3.41 and 2 at 3.47 Å) [octahedron, angles 78 to 102°]", "Br1": "6 Cs (4 at 3.43 and 2 at 3.59 Å)", "Br2": "6 Cs at 3.50 to 3.66 Å", "F": "6 Cs at 2.96 to 3.19 Å"}, "lowest_mixture_of_other_formulas": [{"formula": "CsBr", "space_group": "Pm-3m", "share_of_atoms": 0.5, "formation_energy_eV_per_atom": -2.06, "structure_is_from": "the Materials Project"}, {"formula": "CsF", "space_group": "Fm-3m", "share_of_atoms": 0.333, "formation_energy_eV_per_atom": -2.919, "structure_is_from": "the Materials Project"}, {"formula": "CsAu", "space_group": "Cmcm", "share_of_atoms": 0.167, "formation_energy_eV_per_atom": -0.321, "structure_is_from": "Alexandria"}], "energy_above_that_mixture_meV_per_atom": 89}, "structure": {"cell": {"a": 20.77, "b": 4.768, "c": 9.607, "beta": 103.98}, "sites": [["Cs", "4i", 0.1712, 0, 0.1246], ["Cs", "4i", 0.1777, 0, 0.5627], ["Cs", "4i", 0.4751, 0, 0.7383], ["Au", "2a", 0, 0, 0], ["Br", "2c", 0, 0, 0.5], ["Br", "4i", 0.3432, 0, 0.1654], ["F", "4i", 0.3242, 0, 0.652]], "relaxed_in": "r²SCAN+rVV10", "before_relaxation": {"source": "a calculated one from the Alexandria database", "space_group": "C2/m", "cell": {"a": 21.396, "b": 4.931, "c": 9.959, "beta": 104.11}, "sites": [["Cs", "4i", 0.1703, 0, 0.1127], ["Cs", "4i", 0.1787, 0, 0.565], ["Cs", "4i", 0.4803, 0, 0.7365], ["Au", "2a", 0, 0, 0], ["Br", "2c", 0, 0, 0.5], ["Br", "4i", 0.3391, 0, 0.1679], ["F", "4i", 0.3248, 0, 0.6516]]}}, "notes_on_the_results": {"notes": ["The CsAu in the mixture lies 4 meV per atom below a measured form, which is in space group Pm-3m (COD 1517937).", "No moments survive from a start with parallel spins.", "The band gap is indirect, from the zone-boundary point k = (0.5, 0.5, −0.5) to the zone-boundary point k = (0, 0, 0.5). The least direct gap lies at the zone-boundary point k = (1, 0, −0.5). Here k is in the reciprocal axes of the conventional cell."], "on_the_method": {"known_error": "On compounds with a large volume per atom in our tests, it missed measured formation enthalpies by 0.06 eV per atom and volumes by 1.7% on average. Its competing phases and elements may have used any of our builds. Put on one zero, their energies agreed within 0.13 meV per atom in nine of ten, but about one magnetic run in fifty ended in another state."}}, "run_times": {"relaxation_and_ground_state": ["The learned potential PET-MAD, first guess at the structure, which DFT may not use (12 atoms): 13 s on 4 vCPUs (AMD EPYC).", "Our DFT code, r²SCAN+rVV10 single point, 2 runs (12 atoms): 11 s (15 k-points) and 19 s (24 k-points, spin-polarised) on 4 vCPUs (Intel Xeon).", "Our DFT code, r²SCAN+rVV10 relaxation, 2 runs (12 atoms): 11 s (24 k-points, 6 steps) and 15 s (96 k-points, 2 steps) on 16 vCPUs (Intel Xeon).", "Our DFT code, r²SCAN+rVV10 single point with band energies, 2 runs (12 atoms, 24 k-points): 13 s (bands at 77 k-points) and 14 s (bands at 75 k-points) on 16 vCPUs (Intel Xeon).", "Our DFT code, r²SCAN+rVV10 single point with band energies (12 atoms, 24 k-points, bands at 15 k-points): 25 s on 4 vCPUs (Intel Xeon).", "Our DFT code, r²SCAN+rVV10+SOC single point with band energies (12 atoms, 15 k-points, bands at 11 k-points): 12 s on 16 vCPUs (Intel Xeon).", "Together these used 22 vCPU-minutes."]}}